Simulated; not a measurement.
{"formula": "Pr2O3", "space_group": "P-3m1", "property": "relaxed structure and ground state", "method": {"name": "rev-vdW-DF2", "program": "VASP 6.6.1", "in_general": "The crystal is relaxed with density functional theory in VASP, a plane-wave PAW code, using rev-vdW-DF2, a nonlocal van der Waals functional, with spin. DFT starts from a learned potential's guess (PET-MAD or PET-OMat) where that lies near the starting structure, and from the starting structure too where the guess goes far. A few collinear magnetic orders are tried wherever a moment survives, and the relaxation keeps the starting symmetry unless such an order lowers it. All this is at 0 K, for perfectly ordered crystals, without zero-point energy, spin–orbit coupling or a Hubbard U. VASP gives the energies, forces and stresses, and our own optimiser moves the atoms and the cell, with the stress corrected for the finite cutoff.", "caveats": ["Holding 4f in the core can leave false steps in formation energy against La and Lu, which keep it in the valence. We haven't measured them in rev-vdW-DF2. A frozen 4f shell overstates the lanthanides' contraction. In our r²SCAN tests against measured cells, insulators' volumes were typically 2% too large with Pr or Nd and 1 to 2% too small with Dy to Tm, against 0.5% too large with Y, La or Lu.", "A structure of 1926 has it in P321. This is the accepted one, in P-3m1.", "Our PAW files hold the 4f electrons of Pr in the core, as those of a trivalent ion, so its 4f moments and levels are left out unless a method treats that shell by name."]}, "notes": ["Pr is calculated as trivalent, with its 4f electrons held in the core, so their moment and levels are left out.", "Holding 4f in the core can leave false steps in formation energy against La and Lu, which keep it in the valence. We haven't measured them in rev-vdW-DF2. A frozen 4f shell overstates the lanthanides' contraction. In our r²SCAN tests against measured cells, insulators' volumes were typically 2% too large with Pr or Nd and 1 to 2% too small with Dy to Tm, against 0.5% too large with Y, La or Lu."], "structure": {"cell": {"a": 3.887, "c": 6.061}, "sites": [["Pr", "2d", "1/3", "2/3", 0.247], ["O", "1a", 0, 0, 0], ["O", "2d", "1/3", "2/3", 0.6454]], "relaxed_in": "rev-vdW-DF2", "starting_structure": "a calculated one from the Materials Project", "before_relaxation": {"space_group": "P-3m1", "cell": {"a": 3.889, "c": 6.059}, "sites": [["Pr", "2d", "1/3", "2/3", 0.2472], ["O", "1a", 0, 0, 0], ["O", "2d", "1/3", "2/3", 0.6455]]}}, "values": {"volume_Å3_per_atom": 15.86, "density_g_per_cm3": 6.91, "formation_energy_eV_per_atom": -3.463, "band_gap_eV": 3.73, "least_direct_gap_eV": 4.02, "magnetic_order_without_4f_moments": "none"}, "notes_on_the_results": {"notes": ["Relaxed Pr₂O₃: space group P-3m1, 5 atoms in the primitive cell, 15.86 Å³ per atom, 6.91 g/cm³", "Neighbours: Pr has 7 O (3 at 2.34, 1 at 2.41 and 3 at 2.70 Å). O1 has 6 Pr at 2.70 Å. O2 has 4 Pr (3 at 2.34 and 1 at 2.41 Å). The shortest Pr–Pr distance is 3.74 Å.", "Formation energy: −3.463 eV per atom, from double hcp Pr (space group P6_3/mmc) and O₂ molecules.", "Magnetism: no moments survive from a start with parallel spins. Pr's 4f moment is left out, since its 4f electrons are held in the core.", "Band gap (rev-vdW-DF2): 3.73 eV, indirect, from Γ to K. The least direct gap is 4.02 eV, at K."]}, "run_times": {"this_calculation": ["VASP, rev-vdW-DF2 single point, 2 runs (5 atoms): 22 s (75 k-points, spin-polarised, light settings) and 23 s (288 k-points) on 16 vCPUs (AMD EPYC).", "The learned potential PET-OMat, finite-difference Hessian to precondition DFT's relaxation (5 atoms): 8 s on 4 vCPUs (AMD EPYC).", "VASP, rev-vdW-DF2 relaxation (5 atoms, 75 k-points, 3 steps): 29 s on 16 vCPUs (AMD EPYC).", "VASP, rev-vdW-DF2 single point with band energies (5 atoms, 144 k-points, bands at 108 k-points): 31 s on 16 vCPUs (AMD EPYC).", "Together these used 29 vCPU-minutes."]}}